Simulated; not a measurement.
{"formula": "SrMg2RhGa", "space_group": "P4/mmm", "property": "magnetic ground state among collinear orders", "method": {"name": "r²SCAN", "program": "dft", "known_error": "On metals with no moment on V to Ni or in an f shell in our tests, it told rightly whether a magnet has a net moment or is an antiferromagnet in 4 of 7, gave moments to 7 of 18 that have no magnetic order, and made weak magnets' moments several times too large. Its competing phases and elements may have used any of our builds. Put on one zero, their energies agreed within 0.13 meV per atom in nine of ten, but about one magnetic run in fifty ended in another state."}, "notes": ["The moments are spins alone, and a site's is that within a sphere whose radius is about 0.4 of its atom's shortest bond.", "The polarisation is averaged over about 0.1 eV."], "caution": "Some of these results are doubtful; see the notes after them.", "structure": {"cell": {"a": 4.985, "c": 4.828}, "sites": [["Sr", "1a", 0, 0, 0], ["Mg", "2e", 0, 0.5, 0.5], ["Rh", "1d", 0.5, 0.5, 0.5], ["Ga", "1c", 0.5, 0.5, 0]], "relaxed_in": "r²SCAN", "starting_structure": "a calculated one from the Alexandria database"}, "values": {"magnetic_order": "ferromagnetic", "kind_of_order_is_decided_in_this_method": true, "net_moment_μB_per_formula_unit": 0.35, "magnetisation_T": 0.034, "site_moments_μB": {"Sr": 0.07, "Rh": 0.09}, "spin_polarisation_at_fermi_level_percent": 41, "list_of_orders": [{"order": "parallel spins", "energy_meV_per_magnetic_atom": 0}, {"order": "no moments", "energy_meV_per_magnetic_atom": 15.6}]}, "ground_state": {"method": "r²SCAN", "program": "dft", "energy_above_hull_meV_per_atom": 61}, "notes_on_the_results": {"notes": ["By their coarse meshes of k-points, the list's energies can be several meV off.", "DFT often gives a metal weak moments that the real one lacks, so this one's may not be real.", "This is the lowest state found from six collinear starts. The list's distances and energies, per Rh, are from rougher runs with fewer k-points, on the structure relaxed from parallel spins. With the full k-points, and relaxed only where that promised a gain, the best other state lies 20 meV per Rh higher. Most of the moment lies outside the spheres of the atoms that count as magnetic, so these energies aren't couplings between those atoms' spins."]}}